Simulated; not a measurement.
{"formula": "Y3FeIn2Al3", "space_group": "P-62m", "property": "magnetocrystalline anisotropy and orbital moments", "method": {"name": "r²SCAN with spin–orbit coupling, in the projected form, by second variation, summed by tetrahedra", "program": "dft", "known_error": "On 20 ferromagnetic metals in our tests, given their measured structures and orders, it had the measured easy direction for 16 and the anisotropy constant within a factor of two for 10, but another order can reverse its sign. r²SCAN has no unique form for spins that can tilt. On 60 random magnets with small cells, in the DFT code but with smearing, older PAW data and coarser k-meshes, the spin–orbit part in its multicollinear form, which we trust less, differed from the projected form's by a median of 21%, and had the other sign for 6. In the projected form, second variation came within 10% of self-consistent runs for 56 of the 58 of those that had both."}, "notes": ["The anisotropy is for 0 K, and includes the dipolar energy. We haven't tested the orbital moments against measurements.", "The remaining notes are on the crystal's structure and ground state.", "r²SCAN puts the magnetic metals Cr, Fe and Co too low in energy beside many of their compounds, so one that has been made can seem unstable, most of all where that element is among its competing phases.", "r²SCAN can give a metal moments that are too large, or that the real one lacks, and can choose the wrong order."], "caution": "The crystal's structure or ground state is in some doubt; see the notes after the results.", "structure": {"cell": {"a": 7.187, "c": 4.378}, "sites": [["Y", "3f", 0.4021, 0, 0], ["Fe", "1a", 0, 0, 0], ["In", "2d", "1/3", "2/3", 0.5], ["Al", "3g", 0.7753, 0, 0.5]], "relaxed_in": "r²SCAN", "starting_structure": "a calculated one from the Alexandria database"}, "values": {"anisotropy_constant_MJ_per_m3": 0.097, "anisotropy_energy_meV_per_magnetic_atom": 0.12, "easy_axis": "c", "hard_axis": "a", "direction_is_clear_of_the_k_point_error": true, "orbital_moments_μB": {"spins along c": {"Y": -0.002, "Fe": 0.065}, "spins along [120]": {"Y": -0.005, "Fe": 0.053}}}, "ground_state": {"method": "r²SCAN", "program": "dft", "energy_above_hull_meV_per_atom": 69, "magnetic_order": "antiferromagnetic"}, "notes_on_the_results": {"notes": ["In the calculated order, spins are parallel out to 4.38 Å, and opposed in 2/3 of the Fe–Fe pairs at 7.19 Å and in 2/3 at 8.42 Å. The real crystal's pattern can be another.", "Spin–orbit coupling is added to the collinear state by second variation. In r²SCAN the spin moments within atomic spheres are Y 0.00, Fe ±2.40, Al ±0.03 μB.", "The easiest direction is c. Spins along [120] cost 0.119 meV per magnetic atom more, and along a, the hardest, 0.127. The barrier between the first two is K = 0.097 MJ/m³, to within about 0.017 from the k-points and how they are summed. The order has less symmetry than the crystal, and this is for the domain whose spins are reversed by the shortest step along [110] and kept by that along a.", "In meV per magnetic atom, the energy along [120] less that along c is made of +0.101 from spin–orbit coupling in second variation with smearing, +0.007 from removing the smearing and +0.011 from the dipolar fields between the atoms (without a sample's shape). Half the change in each element's spin–orbit energy is Y −0.042, Fe +0.154, In −0.006, Al +0.001. That splits what two elements cause together equally between them, and would add up to the first part if second order were exact.", "Orbital moments are means over a site's atoms, projected on orthogonalised (Löwdin) atomic orbitals, in second variation, and positive where parallel to the atom's spin.", "The dipolar part is summed over the spin density of the run without spin–orbit coupling. It leaves out each atom's field on itself, taking an atom to be all the points that lie nearest to it.", "In its projected form, r²SCAN sees the spin density only along the direction that is being tested, so a tilt of the spins away from that direction has no exchange field.", "The finest k-mesh has 960 points. The directions' energies are summed on it by tetrahedra, which have no smearing but converge more slowly with the k-mesh. The density, the spin and orbital moments and the elements' shares have a Gaussian smearing of 0.1 eV. The PAW data and the cutoff, of 561 eV, are the defaults of the DFT code.", "The remaining notes are on the crystal's structure and ground state.", "In its magnetic order, a distortion shifts atoms by up to 0.04 Å, which is averaged out in the structure that is given."]}, "run_times": {"this_property": ["r²SCAN single point (18 atoms, 120 k-points, spin-polarised): 34 s on 8 vCPUs (Intel Xeon).", "NumPy and SciPy, dipolar sum over the spin density: 7 s on 8 vCPUs (Intel Xeon).", "r²SCAN single point with force-theorem magnetic anisotropy, continued from the converged state (18 atoms, 120 k-points, 960-point k-mesh for the non-self-consistent bands, spin-polarised): 8.2 min on 8 vCPUs (Intel Xeon).", "Together these used 71 vCPU-minutes."]}}